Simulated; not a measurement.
{"formula": "Gd", "space_group": "P6_3/mmc", "property": "relaxed structure and ground state", "method": {"name": "r²SCANh", "program": "dft", "in_general": "The crystal is relaxed with density functional theory in a plane-wave PAW code, using r²SCANh, a hybrid of r²SCAN with a tenth of exact exchange, with spin. DFT starts from a learned potential's guess (PET-MAD or PET-OMat) where that lies near the starting structure, and from the starting structure too where the guess goes far. A few collinear magnetic orders are tried wherever a moment survives, and the relaxation keeps the starting symmetry unless such an order lowers it. All this is at 0 K, for perfectly ordered crystals, without zero-point energy, spin–orbit coupling, a Hubbard U or long-range dispersion forces. Here r²SCAN relaxes each crystal first and searches its magnetic orders. r²SCANh then relaxes it again on a coarser k-mesh, and its energy is corrected to the usual mesh by the change that r²SCAN shows between the two. That leaves an error of about 2 meV per atom in an insulator, and up to 20 in a metal. Where both functionals give a crystal no moments and a gap of over 0.15 eV, and r²SCAN shows that the coarser mesh displaces its structure, that is corrected in the same way."}, "notes": ["r²SCANh began from r²SCAN's result, and ran on a coarser k-mesh. Its energy is corrected to the usual mesh by the change that r²SCAN shows between the two, which in a metal leaves it uncertain by 5 to 20 meV per atom."], "values": {"volume_Å3_per_atom": 34.42, "density_g_per_cm3": 7.59, "formation_energy_eV_per_atom": 0.001, "band_gap_eV": 0.0, "magnetic_order": "ferromagnetic", "net_spin_moment_μB_per_formula_unit": 7.97, "largest_atomic_spin_moment_μB": 7.61}, "structure": {"cell": {"a": 3.654, "c": 5.956}, "sites": [["Gd", "2c", "1/3", "2/3", 0.25]], "relaxed_in": "r²SCANh", "starting_structure": "a measured one from the Crystallography Open Database", "before_relaxation": {"space_group": "P6_3/mmc", "cell": {"a": 3.636, "c": 5.783}, "sites": [["Gd", "2c", "1/3", "2/3", 0.25]]}}, "measured": ["Measured at an unlisted temperature: a = 3.636 Å and c = 5.783 Å (Spedding et al., Acta Crystallographica, 1956; COD 9010991). The relaxed volume is 4.0% larger."], "notes_on_the_results": {"notes": ["Relaxed Gd: space group P6_3/mmc, 2 atoms in the primitive cell, 34.42 Å³ per atom, 7.59 g/cm³", "Neighbours: Gd has 12 Gd at 3.65 Å [anticuboctahedron].", "Formation energy: 0.001 eV per atom, from ferromagnetic hcp Gd (space group P6_3/mmc).", "Magnetism: ferromagnetic, with a net moment of 7.97 μB per formula unit (μ₀M = 2.698 T). The moments within atomic spheres, whose radii are about 0.4 of each atom's shortest bond and so grow with it, are Gd 7.61 μB. r²SCAN searched the magnetic orders from seven collinear starts, and its best with opposed spins was then relaxed in r²SCANh too. In r²SCANh that lies 3.3 meV per Gd above parallel spins, give or take 20 on these k-meshes, which is too little to rank them. In r²SCAN itself, the best order with opposed spins lies 6.0 meV per Gd above parallel spins.", "r²SCAN had relaxed the crystal to 33.88 Å³ per atom.", "Band gap (r²SCANh): none, so it is a metal."]}, "run_times": {"this_calculation": ["r²SCAN single point, 10 runs (spin-polarised): from 8 s (2 atoms, 196 k-points) to 88 s (4 atoms, 504 k-points, light settings) on 4 vCPUs, summing to 4.5 min.", "r²SCAN single point, 3 runs (spin-polarised): from 14 s (4 atoms, 576 k-points, light settings) to 20 s (8 atoms, 252 k-points, light settings) on 16 vCPUs, summing to 49 s.", "r²SCAN relaxation (2 atoms, 1,764 k-points, spin-polarised, 4 steps): 42 s on 4 vCPUs (Intel Xeon).", "r²SCAN relaxation, 4 runs (spin-polarised): from 19 s (2 atoms, 3,888 k-points, 3 steps) to 71 s (4 atoms, 1,944 k-points, 6 steps) on 16 vCPUs (Intel Xeon), summing to 2.4 min.", "r²SCANh single point, 4 runs (spin-polarised): from 1.8 min (2 atoms, 968 k-points) to 4.7 min (4 atoms, 484 k-points) on 16 vCPUs, summing to 14 min.", "PBEsol+U single point, 4 runs (spin-polarised): from 3 s (2 atoms, 48 k-points) to 8 s (4 atoms, 36 k-points) on 4 vCPUs (Intel Xeon), summing to 19 s.", "PBEsol+U search for the lowest filling of the orbitals, 2 runs (spin-polarised, light settings): 3 s (2 atoms, 48 k-points) and 21 s (4 atoms, 36 k-points) on 4 vCPUs (Intel Xeon).", "r²SCANh relaxation, 2 runs (spin-polarised, 3 steps): 5.7 min (2 atoms, 968 k-points) and 8.3 min (4 atoms, 484 k-points) on 16 vCPUs.", "Together these used 8.6 vCPU-hours."]}}